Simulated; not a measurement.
{"formula": "CdP2", "space_group": "P4_32_12", "property": "the electronic and static permittivities, Born charges and optical vibrations at Γ", "method": {"name": "the dielectric response, starting from the crystal as relaxed in LDA", "program": "our DFT code", "run_in": "LDA", "as_run": ["Our DFT code calculated the response to a field and the vibrations at Γ by perturbation theory in LDA, for the relaxed crystal. The k-mesh may be coarse for the vibrations. It wasn't refined further, since a small error in their forces would change the static permittivity by under 4%."], "by_quantity": ["birefringence: LDA, of the electrons alone, at long wavelengths; in size", "refractive index: LDA, of the electrons alone, at long wavelengths"], "in_general": "Perturbation theory gives the electronic permittivity and, except in most magnets, the Born charges. Where it can't take the ground state's functional, another stands in. Harmonic vibrations give the ions' part. Against measurements, r²SCAN's electronic permittivity was typically 5% off (HSE06's 2%), at worst 31% high or 66% low, and the top frequency 3%. Across 120 crystals, r²SCAN's static permittivity was typically 4% off below 20, and 21% above. Our DFT code gives the electrons' response and force constants. A repeat uses VASP. Our own scripts take slopes where runs give only forces or Berry phases, impose symmetry and sum rules, find the modes, and apply Gonze and Lee's formulas.", "caveats": ["In our tests r²SCAN's ε∞ was 7% above measurement in GaAs, but 29% in Cu₂O, whose band edge has d states."]}, "notes": ["Our DFT code calculated the response to a field and the vibrations at Γ by perturbation theory in LDA, for the relaxed crystal. The k-mesh may be coarse for the vibrations. It wasn't refined further, since a small error in their forces would change the static permittivity by under 4%."], "caution": "Some of these results are doubtful; see the notes after them.", "values": {"electronic_permittivity": 10.41, "static_permittivity": 11.7, "refractive_index": 3.227, "birefringence": 0.1, "lowest_optical_vibration_at_Γ_in_cm⁻¹": 40, "highest_vibration_at_Γ_without_the_longitudinal_shift_in_cm⁻¹": 468, "highest_vibration_at_Γ_with_the_longitudinal_shift_in_cm⁻¹": 469}, "structure": {"cell": {"a": 5.22, "c": 19.492}, "sites": [["Cd", "8b", 0.126, 0.3468, 0.2017], ["P", "8b", 0.0222, 0.019, 0.6258], ["P", "8b", 0.19, 0.7133, 0.4359]], "relaxed_in": "LDA", "starting_structure": "a calculated one from the Materials Project"}, "notes_on_the_results": {"notes": ["Electronic permittivity ε∞, with the ions held: 10.63 in the plane of a and b and 9.99 along c, with a mean of 10.41. Well below the gap and above the vibrations, the mean gives a refractive index of 3.227, and the birefringence is 0.100, with the lower index for a field along c. In LDA, whose gaps are usually too narrow, the least direct gap is only 1.49 eV, so the index and the figures that follow from it may be too large. In our tests r²SCAN's ε∞ was 7% above measurement in GaAs, but 29% in Cu₂O, whose band edge has d states.", "Born charges in e, as means over directions: Cd +1.59 (principal values +1.22, +1.60 and +1.96), P1 −0.89 (principal values −1.22, −1.17 and −0.27), P2 −0.70 (principal values −1.18, −0.94 and 0.00).", "Static permittivity, with the ions free and the cell held: 11.8 in the plane of a and b and 11.4 along c, with a mean of 11.7. Of the 1.27 that the ions add to the mean, 0.39 comes from the vibration at 189 cm⁻¹ (kinetic energy 63% P and 37% Cd), 0.30 from that at 214 cm⁻¹ (64% P and 36% Cd) and 0.12 from that at 255 cm⁻¹ (87% P and 13% Cd). The lowest vibration that adds 0.1 or more is at 120 cm⁻¹ (82% P and 18% Cd), and adds 0.11. The polar vibrations' mean frequency, weighted by what each adds and taken over inverse squares, is 182 cm⁻¹. That leaves out those under 84 cm⁻¹, which together add only 0.06.", "Optical vibrations at Γ, without the longitudinal shift, run from 40 to 468 cm⁻¹, and number 69. The lowest one's kinetic energy is 70% Cd and 30% P, and the highest one's 100% P. With the field that a long polar wave brings, the highest frequency in any direction is 469 cm⁻¹."], "on_the_method": {"caveats": ["In LDA, whose gaps are usually too narrow, the least direct gap is only 1.49 eV, so the index and the figures that follow from it may be too large."]}}, "run_times": {"this_calculation": ["Our DFT code, LDA DFPT Γ-point phonons, permittivity and Born charges with their ground state (24 atoms, 50 k-points, 6×6×6 k-mesh for the field's response in a reduced basis): 14 min on 16 vCPUs (Intel Xeon).", "Our DFT code, LDA DFPT permittivity and Born charges with their ground state (24 atoms, 196 k-points, 784-point k-mesh for the field's response in a reduced basis): 4.4 min on 32 vCPUs (AMD EPYC).", "Together these used 6.1 vCPU-hours."]}}